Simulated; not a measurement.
{"formula": "Au3In2Bi", "space_group": "Cmcm", "property": "optical response and colour of a metal", "method": {"name": "r²SCAN", "program": "dft", "known_error": "In our tests on 21 metals, its reflectance near 633 nm missed the measured one by 4 percentage points in the median, but by 19 to 28 in copper, TiN and AuAl₂, and in an earlier test by 38 in VN."}, "notes": ["The spectrum is that of independent particles, without local fields or spin–orbit coupling. The free electrons' damping isn't calculated, but taken as 0.1 eV. The transitions between bands are smeared by 0.1 eV, and their lifetimes, which would smooth peaks and dips, are left out.", "A reflectance is a flat surface's at normal incidence, and the colour is that of its mirror reflection in daylight. They and ε are means over polarisations. The film is free-standing and has that mean ε, and the sunlight is AM1.5G. The sphere is far smaller than the wavelength, and a value for a range is a mean over photon energy.", "r²SCAN puts the filled d bands of Au too high, so any transitions from them begin too low, in a true metal by some tenths of an eV.", "The lowest plasmon is taken as the first energy at which ε₁ rises through zero with an ε₂ under 2, or under 5 if that zero is sharp. The strongest peak of energy loss can lie far higher. Over 8 eV ε₁ often grazes zero, so the plasmon can be many eV wide, and another zero could have counted. Its energy hasn't been tested against measurement."], "values": {"unscreened_plasma_energy_of_free_electrons_eV": 5.59, "least_unscreened_plasma_energy_over_polarisations_eV": 5.27, "polarisation_of_plasmon_and_onset": "none, as they are those of the mean ε", "lowest_plasmon_eV": 9.79, "interband_onset_eV": null, "reflectance_percent": {"450 nm": 73, "550 nm": 76, "633 nm": 77, "650 nm": 77}, "permittivity_at_633_nm": {"ε1": -22, "ε2": 20}, "interband_ε2": {"0.5 eV": 97, "0.75 eV": 81, "1 eV": 53, "1.25 eV": 48, "1.5 eV": 37, "2 eV": 19, "3 eV": 8.2, "5 eV": 4.2}, "plasmonic_quality_−ε1/ε2_at_633_nm": 1.1, "colour_CIELAB": {"L*": 90, "a*": 0, "b*": 2, "C*": 2}, "sunlight_absorbed_by_an_opaque_piece_percent": 23, "daylight_through_a_10_nm_film_percent": 21, "width_of_hyperbolic_range_eV": 0.0, "absorption_of_a_small_sphere_in_water_um2_per_um3": {"400 to 700 nm": 13, "700 to 1350 nm": 2.5}, "mean_interband_ε2_from_800_to_2500_nm": 61}, "structure": {"cell": {"a": 13.283, "b": 7.593, "c": 5.596}, "sites": [["Au", "4a", 0, 0, 0], ["Au", "8e", 0.3207, 0, 0], ["In", "8g", 0.1629, 0.1704, 0.25], ["Bi", "4c", 0, 0.6626, 0.25]], "relaxed_in": "r²SCAN", "starting_structure": "a guess, made by putting other elements into another crystal's structure, and relaxing or resizing it with learned potentials"}, "ground_state": {"method": "r²SCAN", "program": "dft", "energy_above_hull_meV_per_atom": 4, "magnetic_order": "none"}, "notes_on_the_results": {"notes": ["The free electrons' plasma energy is 5.59 eV (5.7 along a, 5.3 along b and 5.8 along c). With the transitions between bands, the lowest plasmon lies at 9.79 eV, where the mean ε₁ rises through zero and ε₂, with the free electrons' part, is 1.6.", "The mean ε₂ of the transitions between bands is already over 1 at 0.3 eV, the lowest energy that is looked at, so no onset is given. A clear window, in which it stays under 1 just above the plasmon, is looked for only where the plasmon lies under 5 eV.", "At 633 nm, depending on the polarisation, it reflects 80% along a, 77% along b and 75% along c, a contrast of 5 points.", "The absorption of a small sphere of it in water has no strong, clear peak between 0.5 and 5 eV, but rises to 118 μm² per μm³ by 5 eV. The sphere's plasmon needs ε₁ near −3.5 and a small ε₂."]}, "run_times": {"this_property": ["r²SCAN single point with independent-particle optics (12 atoms, 252 k-points, 126-point k-mesh for the optics, 179 bands, k·p interpolation between the k-points): 3.4 min on 4 vCPUs (AMD EPYC)."]}}